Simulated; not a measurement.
{"formula": "ScFe2Pt9", "space_group": "P4/mmm", "property": "orbital make-up of the electronic states", "method": {"name": "r²SCAN, with Löwdin's projections of the states", "program": "our DFT code", "known_error": "In our tests on 61 crystals, our DFT code and VASP agreed within 0.05 eV on a centre and 1 point on a share nine times in ten, but another choice of orbitals often changes a share by 10 to 60% of itself, and typically moves a centre by 0.1 eV, or by 0.3 for an early metal's d and 0.7 for a metal's p."}, "notes": ["Our DFT code projects the states on free atoms' orbitals, made orthogonal by Löwdin's method, and our own script averages over energy, so counts and shares are approximate.", "A shell's centre is the mean energy of the middle 80% of its filled states, over all its element's atoms, and its marks are the means around their 10% and 90% points. Its count includes its share of the bonds, so a formally empty shell has one too.", "Energies are from the Fermi level, and states are counted down to −12 eV, or −17 for Sc 3d. A shell may have gaps between its marks, so its centre is a mean and needn't be a level. Weight in a distant band can pull a mark far out, and the centre too.", "Densities of states are of both spins, and are converged to about 5%, except beside narrow peaks and in dips. Those at the Fermi level are averaged over about 0.1 eV, so beside a steep edge they take in its tail.", "The rest of the states lies in shells that aren't named, such as most elements' outer s, or in no orbital, as between the atoms. Most metals' empty p shells aren't projected on, so their neighbours' counts and shares take in part of that weight.", "The d shell of Sc is wide enough to take in part of the neighbours' states, so its weight in the filled states and at the Fermi level can be too high.", "These states are calculated without spin–orbit coupling, which would split Pt 5d.", "The remaining notes are on the crystal's structure and ground state.", "r²SCAN puts the magnetic metals Cr, Fe and Co too low in energy beside many of their compounds, so one that has been made can seem unstable, most of all where that element is among its competing phases.", "A non-collinear magnetic order, of which none was calculated, may be lower.", "r²SCAN can give a metal moments that are too large, or that the real one lacks, and can choose the wrong order."], "structure": {"cell": {"a": 3.929, "c": 11.688}, "sites": [["Sc", "1a", 0, 0, 0], ["Fe", "2g", 0, 0, 0.3382], ["Pt", "1c", 0.5, 0.5, 0], ["Pt", "2e", 0, 0.5, 0.5], ["Pt", "2h", 0.5, 0.5, 0.3363], ["Pt", "4i", 0, 0.5, 0.1736]], "relaxed_in": "r²SCAN", "starting_structure": "a calculated one from the Alexandria database"}, "values": {"filled_shells": {"Sc 3d": {"electrons_per_atom": 1.9, "centre_eV": -3.2, "lower_mark_eV": -6.0, "upper_mark_eV": -0.7}, "Fe 3d": {"electrons_per_atom": 6.3, "centre_eV": -4.24, "lower_mark_eV": -6.2, "upper_mark_eV": -1.4}, "Pt 5d": {"electrons_per_atom": 9.0, "centre_eV": -3.58, "lower_mark_eV": -6.1, "upper_mark_eV": -1.2}}, "states_at_the_fermi_level_per_eV_per_atom": 0.66, "mean_states_per_eV_per_atom_in_ranges_from_the_fermi_level": {"−1.5 to 0 eV": 0.81, "−0.3 to 0 eV": 0.68, "0 to 0.3 eV": 0.56, "0 to 1.5 eV": 0.71}, "shares_at_the_fermi_level_percent": {"Pt 5d": 82, "Fe 3d": 7, "Sc 3d": 2, "the rest": 9}, "states_at_the_fermi_level_per_eV_per_atom_of_its_element": {"Sc 3d": 0.16, "Fe 3d": 0.29, "Pt 5d": 0.72}}, "ground_state": {"method": "r²SCAN", "program": "our DFT code", "energy_above_hull_meV_per_atom": 3, "magnetic_order": "antiferromagnetic"}, "notes_on_the_results": {"notes": ["Within 1.5 eV of the Fermi level the density of states, per eV and atom and averaged over about 0.1 eV, is highest (1.49) at +0.75 eV. It stays above half of that from +0.58 to +1.03 eV. Within 1.5 eV of the Fermi level it is lowest (0.25) at the upper end of that range."]}, "run_times": {"this_property": ["Our DFT code, r²SCAN single point with density of states (24 atoms, 243 k-points, 867-point k-mesh for the density of states, spin-polarised): 2.5 min on 16 vCPUs (AMD EPYC)."]}}